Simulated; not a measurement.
{"formula": "Mo2RuB2", "space_group": "Pnnm", "property": "core-level shift in X-ray photoemission", "of": {"line": "Mo 3d", "reference": "molybdenum, in space group 229"}, "method": {"name": "r²SCAN without spin–orbit coupling, with a core electron lifted to the Fermi level on one atom in a supercell of 80 atoms, and the valence electrons relaxed (ΔSCF). Our own script subtracts the reference crystal's result", "program": "VASP 6.6.1", "known_error": "In our tests on 43 lines of metals it missed the measured shifts by 0.3 eV on average, and Pd's and Pt's in intermetallics were about 0.6 too high."}, "notes": ["The sites of Mo are numbered as the structure lists them, and a value without a site is the mean over its atoms.", "A positive shift is a higher binding energy than the reference's. The initial-state part is from the level's depth in the ground state, and the screening part is positive where the hole is screened less well than in the reference. Satellites, vibrations and surfaces are left out.", "The level's depth is from the crystal's own cell, and the screening part from two runs of the supercell with the same settings, with the hole and without. There the hole's atom is a species of its own, and the others may have softer PAW files.", "The reference was calculated at its measured structure."], "structure": {"cell": {"a": 7.473, "b": 9.578, "c": 3.077}, "sites": [["Mo", "4g", 0.0775, 0.1389, 0], ["Mo", "4g", 0.3075, 0.8693, 0], ["Ru", "4g", 0.1187, 0.6069, 0], ["B", "4g", 0.3788, 0.2662, 0], ["B", "4g", 0.3857, 0.46, 0]], "relaxed_in": "r²SCAN", "starting_structure": "a calculated one from the Materials Project"}, "values": {"binding_energy_from_the_fermi_level_eV": 227.98, "binding_energy_shift_eV": 0.08, "initial_state_part_eV": 0.23, "screening_part_eV": -0.15, "binding_energy_from_the_fermi_level_by_site_eV": {"Mo1": 228.0, "Mo2": 227.96}, "binding_energy_shift_by_site_eV": {"Mo1": 0.1, "Mo2": 0.06}, "initial_state_part_by_site_eV": {"Mo1": 0.23, "Mo2": 0.23}, "screening_part_by_site_eV": {"Mo1": -0.13, "Mo2": -0.17}, "counted_from": "the Fermi level", "reference_counted_from": "the Fermi level"}, "ground_state": {"method": "r²SCAN", "program": "our DFT code", "energy_above_hull_meV_per_atom": 15, "magnetic_order": "none"}, "run_times": {"this_property": ["VASP, r²SCAN ground state with its core levels, 2 runs: 26 s (1 atom, 24×24×24 k-mesh) and 6.6 min (20 atoms, 400 k-points) on 16 vCPUs (AMD EPYC).", "VASP, r²SCAN ΔSCF core-level binding energy from a ground state and a core-hole run, 3 runs: from 4.3 min (27 atoms, 4×4×4 k-mesh) to 27 min (80 atoms, 32 k-points) on 16 vCPUs (AMD EPYC), summing to 52 min.", "Together these used 16 vCPU-hours.", "Its runs, timed or not, include those on its reference."]}}